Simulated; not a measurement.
{"formula": "HfVSi2O7", "space_group": "C2", "property": "band gap and magnetic moments under pressure", "method": {"name": "r²SCAN+U (U = 1 eV on V), from cells of slightly less and more volume with the shape and atoms relaxed, at 0 K", "program": "dft", "known_error": "In our tests of r²SCAN on nine mostly stiff crystals without moments, the gap's dE/d ln V was on average 1.0 eV from the measured one and its dE/dP 7 meV per GPa, though a soft crystal's error per GPa can be many times that, and those tests say nothing of a magnet's slopes."}, "notes": ["The slopes leave out spin–orbit coupling, which can change them.", "The remaining notes are on the crystal's structure and ground state.", "In our tests on oxides, the gap in r²SCAN with a U missed measured ones by 0.5 eV on average, and was about as often too wide as too narrow.", "r²SCAN+U can choose the wrong magnetic order, or give one to a crystal that really has none."], "values": {"gap_slope_with_pressure_meV_per_GPa": -26.0, "gap_slope_with_log_volume_eV": 4.19, "least_direct_gap_slope_with_log_volume_eV": 4.23, "log_moment_slope_with_log_volume": 0.05, "hydrostatic_bulk_modulus_GPa": 161}, "structure": {"cell": {"a": 6.549, "b": 8.505, "c": 4.71, "beta": 102.14}, "sites": [["Hf", "2a", 0, 0, 0], ["V", "2a", 0, 0.3754, 0], ["Si", "4c", 0.2219, 0.6847, 0.4091], ["O", "2b", 0, 0.6733, 0.5], ["O", "4c", 0.1119, 0.1847, 0.2809], ["O", "4c", 0.2226, 0.8441, 0.2149], ["O", "4c", 0.2504, 0.0303, 0.7838]], "relaxed_in": "r²SCAN+U (U = 1 eV on V)", "starting_structure": "a calculated one from the Open Quantum Materials Database"}, "ground_state": {"method": "r²SCAN+U", "program": "dft", "energy_above_hull_meV_per_atom": 48, "band_gap_eV": 2.56, "band_gap_with_spin_orbit_eV": 2.55, "magnetic_order": "antiferromagnetic"}, "notes_on_the_results": {"notes": ["With 2% less and more volume (steps of 0.02 in ln V), and the shape and atoms relaxed, in the same magnetic order, the pressure changes by +3.32 and −3.12 GPa, which is a bulk modulus of 161 GPa. Each 1% of volume changes a by 0.30%, b by 0.45% and c by 0.29%, and the angles too.", "The r²SCAN+U gap changes by −83 meV when squeezed and by +84 meV when stretched, so dE/d ln V is 4.19 eV and dE/dP is −26.0 meV per GPa.", "The least direct gap changes by −84 meV when squeezed and by +86 meV when stretched, so its dE/d ln V is 4.23 eV and its dE/dP is −26.3 meV per GPa.", "The integral of the spin density's size, which is 0.28 μB per atom, changes by −0.11% when squeezed and by +0.11% when stretched, so d ln m/d ln V is 0.05."]}, "run_times": {"this_property": ["r²SCAN+U relaxation in a fixed cell, 7 runs (22 atoms, 144 k-points, spin-polarised): from 52 s (2 steps) to 97 s (5 steps) on 16 vCPUs (AMD EPYC), summing to 8.9 min.", "r²SCAN+U single point with band energies, 3 runs (22 atoms, 144 k-points, bands at 60 k-points, spin-polarised): 37 to 41 s each on 16 vCPUs (AMD EPYC), summing to 1.9 min.", "Together these used 2.9 vCPU-hours."]}}